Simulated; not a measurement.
{"formula": "W2O3(PO4)2", "space_group": "Pnma", "property": "point defect", "of": {"defect": "interstitial Li"}, "method": {"name": "DD-RSH-CAM supercell at one k-point, with the atoms held where r²SCAN left them after a search in PBEsol, and corrected for its size", "program": "VASP 6.6.1, with our DFT code for the band gap and the permittivities, and pydefect 0.10.1 for the correction"}, "notes": ["Charges from +1 to −1 were calculated, in a supercell of 120 atoms whose images lie 10.2 Å apart. There, at one mean-value k-point, away from Γ, VASP relaxed seven defect structures with PBEsol, and then, with r²SCAN, the best at each charge that the defect held. A relaxation stops, often at its first step in the second functional, once it is predicted to gain under 4 meV more in the first or 8 meV in the second, and that gain is counted. One that runs out of steps may have up to 50 meV left. The size correction (after Kumagai and Oba) uses a static permittivity of 11.0 to 12.2 by axis.", "VASP then ran DD-RSH-CAM on three of the defect's structures and on the perfect cell, with the atoms held. Those are the states that were stable in r²SCAN or might become so, and the hybrid hasn't tested any other charge. The valence-band top is the perfect cell's highest level, moved by r²SCAN's step from its k-point to the true top, and the gap of 5.7 eV is DD-RSH-CAM's by our DFT code. These values leave out spin–orbit coupling, which hardly changes the ground state's gap. DD-RSH-CAM's share of exact exchange falls from 100% at short range to 28% at long range, which is the inverse of the crystal's electronic permittivity, and is half way between at 0.4 Å. Where a band edge is made of d levels whose shell isn't full, DD-RSH-CAM's gap can be far too wide: by 1 to 3 eV in the monoxides from MnO to NiO (Liu et al., 2020, J. Phys.: Condens. Matter 32, 015502). In our tests it is 0.7 eV too wide in TiO₂, whose shell is empty, and in LiCoO₂, whose cobalt has no moment, it is 6.5 eV where HSE06 gives 4.2.", "Only its likeliest places were calculated, so a lower one may have been missed. Only the nearest neighbours are listed, so longer bonds may be left out.", "The remaining notes are on the crystal's structure and ground state.", "The gap in r²SCAN is typically 20 to 30% too narrow, by our tests."], "caution": "Some of these results are doubtful; see the notes after them.", "structure": {"cell": {"a": 15.841, "b": 6.256, "c": 8.019}, "sites": [["W", "4c", 0.0606, 0.25, 0.2356], ["W", "4c", 0.1975, 0.25, 0.597], ["P", "4c", 0.2449, 0.25, 0.003], ["P", "4c", 0.4153, 0.25, 0.5915], ["O", "4c", 0.1043, 0.25, 0.6985], ["O", "4c", 0.1525, 0.25, 0.0399], ["O", "4c", 0.157, 0.25, 0.376], ["O", "4c", 0.2617, 0.25, 0.8148], ["O", "4c", 0.3278, 0.25, 0.5176], ["O", "4c", 0.4813, 0.25, 0.453], ["O", "4c", 0.4881, 0.25, 0.1097], ["O", "8d", 0.0683, 0.5556, 0.206], ["O", "8d", 0.2095, 0.556, 0.5818]], "relaxed_in": "r²SCAN", "starting_structure": "a calculated one from the Materials Project"}, "values": {"host_band_gap_eV": 5.74, "stable_charges": [1, 0], "further_charges_may_be_stable": true, "transition_levels": [{"charges": "+1/0", "above_valence_band_eV": 4.29, "below_conduction_band_eV": 1.45}]}, "ground_state": {"method": "r²SCAN", "program": "our DFT code", "energy_above_hull_meV_per_atom": 0, "magnetic_order": "none"}, "notes_on_the_results": {"notes": ["As the Fermi level rises through the gap, the defect's charge goes from +1 to 0. (+1/0) lies 4.29 eV above the valence-band top and 1.45 eV below the conduction-band bottom. No negative state was found to be stable in the gap (but no starting structure put a second electron into the first one's distortion).", "Counting from the valence-band top, the study from r²SCAN's energies, in HSE06's gap of 4.0 eV, has (+1/0) at 3.15 eV. That puts (+1/0) 0.81 eV below HSE06's conduction-band bottom. That study's energy at a charge of 0 isn't plain r²SCAN's, whose self-interaction tends to spread a carrier. The trapped electron's energy is taken from its orbital, as calculated in the same structure without that carrier.", "At a charge of +1, it has 4 O at 1.87 to 2.01 Å. At a charge of 0, with one unpaired electron and 74% of the atoms' spin on two W, it has 4 O at 1.85 to 2.02 Å.", "At a charge of 0, DD-RSH-CAM leaves a force of 1.0 eV/Å, net of any in the perfect cell, on an atom, so that state might gain up to some tenths of an eV by relaxing. With self-interaction taken out, the study in r²SCAN traps an electron 0.81 eV from the conduction-band bottom, at a charge of 0. Methods can differ by half an eV or more on such a carrier, even on one structure."], "on_the_method": {"known_error": "This sort of defect wasn't checked systematically, but donors' levels deeper than 0.1 eV were 0.4 eV from measured ones on average, and anion vacancies' 0.2 eV."}}, "run_times": {"this_property": ["Our DFT code, r²SCAN DFPT permittivity and Born charges with their ground state (60 atoms, 12 k-points, further k-points of its own for the field's response): 78 s on 16 vCPUs (AMD EPYC).", "Our DFT code, RPA@r²SCAN dielectric matrix at one q-point with its ground state (60 atoms, 2 k-points, 3,315 empty bands, 100 eV screening cutoff): 6.2 min on 16 vCPUs (AMD EPYC).", "Our DFT code, DD-RSH-CAM single point (60 atoms, 8 k-points): 3.9 min on 32 vCPUs (AMD EPYC).", "Our DFT code, DD-RSH-CAM's screened stand-in single point with band energies (60 atoms, 8 k-points, bands at 2 k-points): 4.7 min on 32 vCPUs (AMD EPYC).", "Our DFT code, r²SCAN single point (60 atoms, 12 k-points): 30 s on 4 vCPUs (AMD EPYC).", "Our DFT code, HSE06 single point with band energies (60 atoms, 8 k-points, bands at 2 k-points): 3.2 min on 32 vCPUs (AMD EPYC).", "Our DFT code, r²SCAN single point with band energies (60 atoms, 30 k-points, bands at 4 k-points): 20 s on 16 vCPUs (AMD EPYC).", "Our DFT code, r²SCAN DFPT Γ-point phonons, permittivity and Born charges with their ground state (60 atoms, 12 k-points, further k-points of its own for the field's response): 6.3 min on 16 vCPUs (AMD EPYC).", "pydefect, finite-size charge corrections, 14 runs: 2 to 10 s each on 4 vCPUs, summing to 58 s.", "Its runs, timed or not, include those on the perfect crystal, and the semilocal search for the defect's structures."]}}